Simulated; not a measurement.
{"kind": "a ferroelectric domain wall's energy and its barrier to moving", "material": "Hf₀.₅Zr₀.₅O₂ (ordered, in planes that alternate along c)", "phase": "the polar orthorhombic phase (Pca2₁), with its long axis a, its polar and spacer layers of oxygen stacked along b, and its polar axis c. Its non-polar parent is taken as the cubic fluorite", "condition": "a bulk crystal strained across its polar axis, by −3% in both directions, with c relaxed, as in a film", "wall": "180° wall on (010), with the tetragonal pattern kept and the polar layers in register", "domains": "B is A under the operation (−a,b,−c) about a cation's site of the cubic fluorite. The tetragonal pattern is the oxygen columns' alternating shift along a.", "route": "As the wall moves, each oxygen stays within its own tetrahedron of cations.", "method": "Plane-wave PAW DFT at 0 K, with no applied field and no zero-point energy, in our DFT code, whose builds are named with the runs below. The main method is r²SCAN+rVV10, on whose forces the structures were relaxed. The periodic cell has 132 sites and two walls, and is 54 Å long. Its first two vectors are the single domain's, and its third was free, under that domain's own stress, so that the energies are enthalpies. The two domains were joined at a plane and relaxed, from 1 start. The learned potential PET-MAD then relaxed 15 shaken or shifted copies of one wall, and DFT tried 2 of the other forms that it found. The step is a climbing elastic band of 7 images, on which one wall moves by 4.89 Å to its next like place, everywhere at once. PET-MAD relaxed 6 starting paths, and DFT 2 of them, with steps that the potential proposed. For those starts and steps, a rough term for long-range electric fields was added to the potential. All that was done again in r²SCAN and PBEsol, each from its own relaxed crystal. The values in LDA and HSE06 are single points on the main method's structures, stretched to each one's own lattice, which tend to agree better than separate relaxations would. At this wall the LDA can favour the form halfway through a step, where it usually has no point. So its barriers, which count from a band's ends, can lie far under its highest climbs, as they did by 21 to 69% in three alloys that are rich in Zr. Our DFT code's energies are on a 4×4×1 k-mesh through Γ, where the relaxations had it shifted, at a cutoff of 540 eV (510 in HSE06). Its search for lower electronic states was on for each of those points, which were closed shells, without spin. A real wall moves far more easily, by small nuclei and with the help of heat.", "numerical_checks": "In a few early wurtzites and PbTiO₃, VASP's wall energies and barriers on the same structures lay within 3% of these. In 19 walls a search three times as wide changed no energy by over 0.1%, and lowered no barrier by over 3.4 mJ/m² (7%). In short cells of 17 wurtzites and PbTiO₃ the RPA's wall energies lay 3 to 14% over r²SCAN's, and its barriers within 9%. In AgI, CuI and CuBr its energies were 25 to 290% higher, and its barriers up to 41%. In nine fluorites its energies lay within 3%, but for the Pbca wall's, which were about 10 mJ/m² (35 to 71%) lower, and its barriers were up to 54% higher. In longer cells GaN's values moved by under 1%, and the energy and barrier of PbTiO₃'s 90° wall by 1.5 and 11%.", "series": ["The 180° wall on (010), with the tetragonal pattern kept and the polar layers in register, moving so that each oxygen stays within its own tetrahedron of cations, in bulk Hf₀.₅Zr₀.₅O₂ (ordered, in planes that alternate along c) that is strained across its polar axis, changing the biaxial strain"], "lab_check": "No measured wall energy, barrier or binding energy was found for HfO₂ or ZrO₂, so these values are unchecked. Of the first twelve 180° walls calculated in Hf₀.₅Zr₀.₅O₂, the main method's lowest is the one that is locally Pbca, which is the one that has been imaged (PMC8814215). That is a weak test, since earlier calculations agree. A preprint's line scans find more La at two of HfO₂'s walls than in the domains (arXiv:2603.15041), and our mark, set beforehand, was that La paired with a vacancy binds by over 0.05 eV at more than half of the walls. It does so at four of the six that were calculated, one of them by only 0.07 eV, and the other two give no binding, since the vacancy hops. That too is weak, as it tests only a sign, and our rule for telling a hop was settled after those runs.", "wall_energy_mJ_per_m2": {"r²SCAN+rVV10": 445.0, "r²SCAN": 439.2, "PBEsol": 403.8, "LDA": 379.8, "HSE06": 408.9}, "energy_of_the_higher_form_that_the_plain_join_relaxed_to_mJ_per_m2": {"r²SCAN+rVV10": 483.8, "LDA": 476.5, "HSE06": 448.0}, "barrier_to_one_step_mJ_per_m2": {"r²SCAN+rVV10": 44.5, "r²SCAN": 33.1, "PBEsol": 51.9, "LDA": 79.6, "HSE06": 41.7}, "agreement": "The methods agree on the sign of the wall's energy, and span 15% of the largest value. The methods agree on the sign of the barrier, and span 58% of the largest value.", "frame": "The wall lies in the xy plane, with the domain A above it and B below, and a step moves it upwards, so that B grows. From the non-polar parent, A's cations are shifted against its anions towards +x, and B's towards −x, and at a 90° wall both towards +z as well. A row is a line of atoms along x.", "in_r²SCAN+rVV10": {"single_domain": {"lattice_Å": {"a": 5.093, "b": 4.888, "c": 5.169}, "tensile_stress_GPa": {"a": -16.6, "b": -15.1, "c": 0.0}, "change_of_polarisation_as_the_wall_passes_by_Berry_phases_µC_per_cm2": 127.5}, "expansion_across_the_wall_pm": 11, "offset_of_A's_cation_lattice_from_B's_along_x_and_y_pm": [-5, 0], "rows_across_the_wall": {"columns": "element, height above the wall (Å), shift along x (Å) from the middle of its four cations in the cubic parent", "rows": ["O -7.3 0.008", "O -7.3 0.006", "O -4.9 0.460", "O -4.9 0.558", "O -2.4 0.088", "O -2.4 -0.008", "O 0.0 0.000", "O 0.0 0.000", "O 2.4 -0.088", "O 2.4 0.008", "O 4.9 -0.460", "O 4.9 -0.559", "O 7.3 -0.008", "O 7.3 -0.006"]}, "bonds_and_charges": {"about": "An ion's neighbours are the counter-ions within 1.27 times the mean of its three shortest bonds.", "in_a_domain": {"O": {"least_and_most_Bader_charge": [-1.36, -1.34]}, "Hf": {"ions_by_number_of_neighbours": {"7": 2}, "shortest_mean_longest_bond_Å": [2.002, 2.118, 2.189], "least_and_most_Bader_charge": [2.72, 2.72]}, "Zr": {"ions_by_number_of_neighbours": {"7": 2}, "shortest_mean_longest_bond_Å": [2.004, 2.134, 2.205], "least_and_most_Bader_charge": [2.68, 2.68]}}, "within_2.9_Å_of_the_wall": {"O": {"least_and_most_Bader_charge": [-1.37, -1.35]}, "Hf": {"ions_by_number_of_neighbours": {"8": 2}, "shortest_mean_longest_bond_Å": [2.06, 2.195, 2.398], "least_and_most_Bader_charge": [2.74, 2.74]}, "Zr": {"ions_by_number_of_neighbours": {"8": 2}, "shortest_mean_longest_bond_Å": [2.068, 2.206, 2.402], "least_and_most_Bader_charge": [2.7, 2.7]}}, "the_same_at_the_top_of_the_step": {"Hf": {"ions_by_number_of_neighbours": {"7": 2, "8": 1}, "shortest_mean_longest_bond_Å": [1.984, 2.153, 2.524], "least_and_most_Bader_charge": [2.72, 2.74]}, "Zr": {"ions_by_number_of_neighbours": {"7": 2, "8": 1}, "shortest_mean_longest_bond_Å": [1.965, 2.168, 2.452], "least_and_most_Bader_charge": [2.68, 2.7]}, "O": {"least_and_most_Bader_charge": [-1.38, -1.32]}}}, "step": {"wall's_area_in_the_cell_Å2": 26.3, "images'_energies_meV": [0, 33, 71, 73, 69, 72, 73, 38, 0], "share_of_the_step's_dipole_by_formal_charges": [0.0, 0.1, 0.26, 0.31, 0.47, 0.59, 0.7, 0.9, 1.0], "furthest_move": "O, by 0.75 Å", "order": "The cell's 4 moving rows go one after another.", "field_that_would_tilt_every_image_below_the_start_to_first_order_MV_per_cm": 3.1}}, "in_r²SCAN": {"lattice_Å": {"a": 5.108, "b": 4.899, "c": 5.181}, "tensile_stress_GPa": {"a": -16.1, "b": -15.0, "c": 0.0}, "change_of_polarisation_as_the_wall_passes_by_Berry_phases_µC_per_cm2": 124.7}, "in_PBEsol": {"lattice_Å": {"a": 5.085, "b": 4.883, "c": 5.165}, "tensile_stress_GPa": {"a": -15.9, "b": -14.5, "c": 0.0}, "change_of_polarisation_as_the_wall_passes_by_Berry_phases_µC_per_cm2": 127.9}, "band_edges": {"about": "On the k-mesh, with the potentials lined up in the middles of the domains.", "r²SCAN+rVV10": {"gap_of_a_single_domain_eV": 4.493, "gap_of_the_cell_with_walls_eV": 4.356, "shifts_of_its_valence_and_conduction_edges_eV": [0.14, 0.01]}, "HSE06": {"gap_of_a_single_domain_eV": 5.618, "gap_of_the_cell_with_walls_eV": 5.464, "shifts_of_its_valence_and_conduction_edges_eV": [0.16, 0.01]}}, "structure_in_r²SCAN+rVV10": {"about": "The atoms within 5.5 Å of the plane where the domains were joined, in Å.", "cell": [[5.169, 0.0, 0.0], [0.0, 5.093, 0.0], [-0.157, 0.045, 53.978]], "atoms": ["O 1.417 1.130 -4.996", "O 4.018 1.419 -4.987", "O 1.321 3.610 -4.826", "O 3.921 4.023 -4.815", "Hf -0.007 2.537 -3.674", "Zr 2.572 0.017 -3.678", "O 1.279 1.487 -2.445", "O 3.878 1.064 -2.441", "O 1.276 4.071 -2.448", "O 3.881 3.573 -2.438", "Hf -0.006 0.014 -1.212", "Zr 2.584 2.534 -1.208", "O 1.138 1.132 0.101", "O 3.740 1.420 0.110", "O 1.236 3.621 -0.071", "O 3.836 4.034 -0.060", "Hf -0.105 2.657 1.177", "Zr 2.466 -0.101 1.193", "O 0.761 1.800 2.772", "O 3.352 0.688 2.809", "O 0.662 4.363 2.169", "O 3.255 3.221 2.140", "Hf -0.023 0.156 3.811", "Zr 2.560 2.392 3.799", "O 1.245 1.215 5.150", "O 3.847 1.328 5.153", "O 1.247 3.751 4.723", "O 3.849 3.885 4.719"]}, "run_times": ["r²SCAN+rVV10 relaxation of the unit cell in our DFT code, with starts or steps proposed by the learned potential PET-MAD, and its Berry phases, 2 runs (12 atoms): 55 to 87 s each on 8 vCPUs (AMD EPYC).", "r²SCAN+rVV10 relaxations and elastic bands of a clean wall in our DFT code, with starts or steps proposed by the learned potential PET-MAD and a rough term for long-range fields (132 atoms): 8,331 s on 16 vCPUs (AMD EPYC).", "r²SCAN+rVV10 single points in our DFT code, with a search for lower electronic states (132 atoms): 1,637 s on 16 vCPUs (AMD EPYC).", "LDA relaxation of the unit cell in our DFT code, with starts or steps proposed by the learned potential PET-MAD, and its Berry phases, 2 runs (12 atoms): 55 to 130 s each on 8 vCPUs (AMD EPYC).", "LDA single points in our DFT code, with a search for lower electronic states (132 atoms): 351 s on 16 vCPUs (AMD EPYC).", "HSE06 relaxation of the unit cell in our DFT code, with starts or steps proposed by the learned potential PET-MAD, 2 runs (12 atoms): 60 to 137 s each on 8 vCPUs (AMD EPYC).", "HSE06 single points in our DFT code, with a search for lower electronic states (132 atoms): 167 s on one H200.", "r²SCAN relaxation of the unit cell in our DFT code, with starts or steps proposed by the learned potential PET-MAD, and its Berry phases, 2 runs (12 atoms): 61 to 90 s each on 8 vCPUs (AMD EPYC).", "r²SCAN relaxations and elastic bands of a clean wall in our DFT code, with starts or steps proposed by the learned potential PET-MAD and a rough term for long-range fields (132 atoms): 7,119 s on 16 vCPUs (Intel Xeon).", "r²SCAN single points in our DFT code, with a search for lower electronic states (132 atoms): 1,298 s on 16 vCPUs (Intel Xeon).", "PBEsol relaxation of the unit cell in our DFT code, with starts or steps proposed by the learned potential PET-MAD, and its Berry phases, 2 runs (12 atoms): 62 to 88 s each on 8 vCPUs (AMD EPYC).", "PBEsol relaxations and elastic bands of a clean wall in our DFT code, with starts or steps proposed by the learned potential PET-MAD and a rough term for long-range fields (132 atoms): 7,363 s on 16 vCPUs (AMD EPYC).", "PBEsol single points in our DFT code, with a search for lower electronic states (132 atoms): 347 s on 16 vCPUs (Intel Xeon)."]}